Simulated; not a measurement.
{"formula": "BiSnSe", "space_group": "P3m1", "property": "relaxed structure and formation energy", "method": {"name": "r²SCAN+rVV10", "program": "our DFT code"}, "notes": ["A learned potential took the relaxation's first steps, and DFT finished it. No distortion of lower symmetry was looked for, except any that an order of spins or orbitals brings, so the crystal may be unstable against one.", "The hull is built from a list of measured and predicted phases of these elements, in the same method. Most of those were relaxed by a learned potential and then loosely by DFT, which in a few left the potential's cell as it was.", "Without spin–orbit coupling, which lowers free atoms of Tl, Pb, Bi and Po, the cohesive energy is too high.", "A label such as Bi1 counts that element's sites, in the structure's order.", "The formation energy is relative to rhombohedral Bi, grey Sn and trigonal Se.", "Our list of phases has no other structure of this formula, so none was compared.", "Without spin–orbit coupling, the gap in r²SCAN+rVV10 of a compound of Pb, Bi or Po can be far wider than the real one, as it is in PbTe and Bi₂Te₃.", "With spin–orbit coupling a gap in r²SCAN+rVV10 is usually too narrow, so it needn't be nearer the real one than the gap without."], "caution": "Some of these results are doubtful; see the notes after them.", "values": {"formation_energy_eV_per_atom": -0.261, "energy_above_hull_meV_per_atom": 58, "cohesive_energy_eV_per_atom": 3.17, "band_gap_eV": 0.15, "gap_is_direct": false, "least_direct_gap_eV": 0.31, "density_g_per_cm3": 7.47, "volume_Å3_per_atom": 30.15, "magnetic_order": "none", "formation_energy_with_spin_orbit_eV_per_atom": -0.246, "band_gap_with_spin_orbit_eV": 0.0, "states_at_fermi_level_with_spin_orbit_per_eV_per_atom": null, "dimensions_of_bonding": 3, "is_polar": true, "nearest_neighbours_Å": {"Sn–Se": 2.84, "Bi–Bi": 3.03}, "neighbours": {"Bi1": "3 Bi at 3.03 Å and 3 Sn at 3.38 Å", "Bi2": "3 Bi at 3.03 Å and 3 Se at 3.43 Å", "Sn1": "6 Se (3 at 2.85 and 3 at 3.27 Å)", "Sn2": "3 Se at 2.84 Å and 3 Bi at 3.38 Å", "Se1": "6 Sn (3 at 2.84 and 3 at 3.27 Å)", "Se2": "3 Sn at 2.85 Å and 3 Bi at 3.43 Å"}, "lowest_mixture_of_other_formulas": [{"formula": "SnSe", "space_group": "Pnma", "share_of_atoms": 0.667, "formation_energy_eV_per_atom": -0.478, "structure_is_from": "the Materials Project"}, {"formula": "Bi", "share_of_atoms": 0.333}], "energy_above_that_mixture_meV_per_atom": 58}, "structure": {"cell": {"a": 4.313, "c": 11.232}, "sites": [["Bi", "1a", 0, 0, 0], ["Bi", "1b", "1/3", "2/3", 0.1532], ["Sn", "1a", 0, 0, 0.486], ["Sn", "1c", "2/3", "1/3", 0.7963], ["Se", "1b", "1/3", "2/3", 0.6747], ["Se", "1c", "2/3", "1/3", 0.3633]], "relaxed_in": "r²SCAN+rVV10", "before_relaxation": {"source": "a calculated one from the Alexandria database", "space_group": "P3m1", "cell": {"a": 4.371, "c": 11.321}, "sites": [["Bi", "1a", 0, 0, 0], ["Bi", "1b", "1/3", "2/3", 0.1536], ["Sn", "1a", 0, 0, 0.4823], ["Sn", "1c", "2/3", "1/3", 0.7929], ["Se", "1b", "1/3", "2/3", 0.6708], ["Se", "1c", "2/3", "1/3", 0.3583]]}}, "notes_on_the_results": {"notes": ["The values with spin–orbit coupling rest on a further run, with no atom moved. All the others leave it out. In our tests on six compounds, our DFT code and VASP differed by 0.01 eV per atom on average in the coupling's effect on the formation energy. Its states at the Fermi level have no value with spin–orbit coupling, since the mesh of k-points doesn't resolve so few.", "With a gap as narrow as this crystal's, r²SCAN+rVV10 can put the wrong valley lowest, as it does in Ge.", "Through its 3 Se, Bi2 shares edges with 3 Sn, and corners with 6 Bi (Bi–Se–Bi 78°) and 3 Sn. Through its 6 Se, Sn1 shares edges with 3 Bi and 9 Sn, and corners with 3 Bi and 3 Sn (Sn–Se–Sn 168°). Through its 3 Se, Sn2 shares edges with 3 Sn, and corners with 9 Sn (Sn–Se–Sn 99 to 168°).", "The strongest bonds, judged by their lengths, form a three-dimensional network, which would be layers without the Sn–Se bonds of 3.27 Å or more.", "No moments survive from a start with parallel spins.", "The band gap is indirect, from a point near k = (0.07, 0.01, 0.24) to L. The least direct gap lies at L. Here k is in the reciprocal axes of the conventional cell.", "With spin–orbit coupling it has no gap, as the valence and conduction bands overlap by at least 0.03 eV."], "on_the_method": {"known_error": "On compounds with a large volume per atom in our tests, it missed measured formation enthalpies by 0.06 eV per atom and volumes by 1.7% on average. Its competing phases and elements may have used any of our builds. Put on one zero, their energies agreed within 0.13 meV per atom in nine of ten, but about one magnetic run in fifty ended in another state."}}, "run_times": {"relaxation_and_ground_state": ["The learned potential PET-MAD, first guess at the structure, which DFT may not use (6 atoms): 13 s on 4 vCPUs (AMD EPYC).", "Our DFT code, r²SCAN+rVV10 single point, 2 runs (6 atoms): 6 s (72 k-points) and 12 s (54 k-points, spin-polarised) on 4 vCPUs (AMD EPYC).", "Our DFT code, r²SCAN+rVV10 relaxation (6 atoms, 144 k-points, 9 steps): 21 s on 4 vCPUs (AMD EPYC).", "Our DFT code, r²SCAN+rVV10 relaxation (6 atoms, 243 k-points, 6 steps): 11 s on 16 vCPUs (AMD EPYC).", "Our DFT code, r²SCAN+rVV10 single point with band energies, 5 runs (6 atoms, 144 k-points): from 9 s (bands at 21 k-points) to 19 s (bands at 104 k-points) on 4 vCPUs (AMD EPYC), summing to 63 s.", "Our DFT code, r²SCAN+rVV10+SOC single point with band energies (6 atoms, 72 k-points, bands at 10 k-points): 13 s on 16 vCPUs (AMD EPYC).", "Our DFT code, r²SCAN+rVV10+SOC single point with density of states (6 atoms, 144 k-points, 1,152-point k-mesh for the density of states): 52 s on 16 vCPUs (AMD EPYC).", "Together these used 28 vCPU-minutes."]}}